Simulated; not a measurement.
{"material": "amorphous SiO₂/largely crystalline HfO₂ with an oxide layer of B, at 3.6×10¹⁴ cations/cm²", "family": "thinner and thicker dipole layers between amorphous silica and largely crystalline hafnia", "design": {"dopant": "B", "codopant": null, "share": 50, "cations": 4}, "added_cations_1e14_per_cm2": {"B": 3.63}, "method": "Learned potentials made this structure. NEP89 quenched the two films, and PET-MAD relaxed them, and then, with every mass set to 25 u, melted the middle of the stack at 5000 K, held it at 3200 K for 4.5 ps, cooled it to 1400 K in 9 ps and then to 100 K, and relaxed it. r²SCAN at 500 eV (PAW, Γ point, dipole correction) then relaxed it for up to 12 steps, towards 0.12 eV/Å. Atoms tagged 0 stayed where the potentials put them, and those tagged 2 moved as one body. The undoped stacks' and crystalline oxides' values were calculated beforehand in the DFT code, with the same PAW files. A threshold shift is the vacuum step of a blank, which is the same stack with a layer of HfO₂, less this stack's. The blank's layer has as many cations as this one. What HSE06 adds to the blank is taken from a blank with eight. No cell was tested for whether bonds still join the silica to the hafnia.", "check_against_measurements": "At this dose the method failed its check. With La, Al and Y, mean shifts from the blank were 0.165 V off, where predicting no shift gives 0.166, though the three came out in the measured order. From the stack with no layer, which wasn't the check's zero, they were 0.05 V off. The measured values were interpolated or scaled from other doses, and the other elements and quantities are unchecked at this one. No measured shift was compared for B.", "limits": "There is no silicon channel, gate metal or fixed charge, and the layer was put at the interface by hand. The potentials have no explicit long-range electrostatics. PET-MAD's energies favour large dipoles more than r²SCAN's do, so it probably exaggerates differences between layers. The slab's free faces can set its gap. The melt's height is fixed by an assumed volume for each oxide, which the added thickness mostly repeats.", "note": "This is one small glass. Its step scatters from glass to glass by 0.6 to 1.2 V, depending on the layer, so only the mean of many is a prediction. A state's shares are as the DFT code divides it among the atoms, and another division would give other shares.", "zero_of_the_shifts": "The blank only adds HfO₂ to HfO₂, which should shift nothing, yet its vacuum step lies 0.21 ± 0.05 V from that of the stack with no layer, for an unknown cause. So the zero of these shifts is unsure by about that much, and those from the blank were mostly more negative than the measured ones. This layer's mean shift is negative from the blank and positive from the stack with no layer, so the calculation doesn't show which way it moves a threshold.", "threshold_shift_of_all_cells_V": {"mean": -0.098, "standard_error": 0.08, "cells": 127, "mean_from_the_stack_with_no_layer": 0.111}, "r2SCAN": {"vacuum_step_hafnia_less_silica_eV": -1.361, "slab_gap_eV": 4.319, "highest_filled_state_shares": {"Si": 0.0, "O": 0.94, "Hf": 0.05, "B": 0.0}, "lowest_empty_state_shares": {"Si": 0.0, "O": 0.4, "Hf": 0.59, "B": 0.0}, "threshold_shift_V": 0.18, "largest_force_left_eV_per_angstrom": 0.073, "dopants": {"B": {"effective_coordination_number": 2.97, "oxygen_bond_angstrom": 1.367, "share_of_its_oxygens_on_Si": 0.45, "share_of_its_oxygens_on_Hf": 0.45}}, "Si_O_Si_bridges": 40, "oxygens_on_one_Si": 16, "O_O_bonds": 0}, "structure_from_the_learned_potentials": {"cell_angstrom": [10.5, 10.5, 28.0], "elements": "Si Si O O O Si O Si Si O O Si O O Si O O O O O O Si O O Si Si Si Si O O O Si O O O O Si O Si O O O O O Si O O O Si O O Si O Si O O Si O O O Si O Si O O O O O Si O Si O O O O Hf O Hf O Hf O O Hf O Hf Hf O O Hf O O O Hf O Hf O Hf O O O Hf O Hf O Hf Hf O Hf O O O O O O O O O O O O Hf O O O O Hf Hf O O Hf O O O Hf Hf Hf O Hf O O Hf O O O O B O B B O B O O O", "tags": "0110110001000111101101101011110110011101111111001001001110100000110001002121111122221222211212122111112211122121112121212212121212222122211122111111111111", "positions_angstrom": [[5.265, 9.789, 6.412], [7.52, 5.804, 9.463], [2.713, 6.946, 11.904], [4.364, 3.748, 6.817], [8.656, 5.417, 10.581], [2.143, 5.447, 12.131], [2.082, 4.79, 7.467], [4.171, 7.804, 8.425], [0.012, 1.104, 7.139], [3.028, 9.615, 12.088], [4.382, 6.175, 8.144], [0.307, 8.926, 6.147], [2.952, 1.602, 7.622], [2.211, 4.241, 15.791], [9.326, 8.144, 11.631], [7.117, 1.388, 14.722], [9.434, 2.458, 15.401], [5.263, 8.869, 7.789], [9.288, 1.198, 13.137], [10.215, 9.414, 12.074], [6.665, 4.502, 8.937], [3.637, 8.231, 11.516], [1.782, 2.931, 9.357], [0.81, 10.486, 6.25], [10.185, 0.511, 12.002], [8.231, 9.89, 6.384], [7.29, 8.114, 15.812], [6.474, 7.33, 11.854], [3.34, 4.362, 12.179], [1.222, 1.048, 12.116], [0.596, 0.721, 8.637], [8.726, 1.241, 14.635], [1.505, 5.41, 13.652], [3.448, 6.298, 5.776], [4.139, 8.991, 5.486], [7.749, 8.312, 12.012], [2.753, 0.674, 11.74], [7.633, 2.323, 10.025], [2.056, 1.378, 8.955], [6.13, 8.747, 14.859], [9.417, 8.082, 9.994], [3.958, 6.118, 14.858], [6.494, 6.766, 10.306], [6.408, 6.168, 12.965], [10.034, 4.564, 10.508], [3.782, 1.757, 12.416], [1.498, 8.148, 5.356], [10.365, 4.466, 8.943], [2.43, 5.597, 15.021], [6.758, 9.815, 5.725], [2.825, 8.132, 7.567], [6.276, 3.156, 9.783], [8.307, 6.558, 8.236], [2.994, 7.885, 5.959], [3.831, 8.188, 9.926], [2.895, 0.678, 10.116], [4.508, 3.242, 12.464], [8.932, 0.849, 6.776], [0.475, 8.863, 14.775], [9.318, 9.075, 5.458], [3.603, 5.219, 7.037], [0.397, 2.699, 7.028], [4.455, 2.186, 7.423], [5.073, 0.924, 6.586], [5.558, 3.388, 11.224], [0.897, 5.111, 11.187], [5.297, 2.321, 8.822], [10.45, 8.149, 7.565], [1.056, 3.74, 8.137], [5.115, 8.16, 12.135], [9.045, 8.014, 8.395], [8.076, 9.159, 7.817], [2.07, 5.695, 22.584], [6.466, 6.663, 16.213], [9.066, 5.695, 22.581], [9.869, 6.273, 14.45], [9.897, 6.958, 12.594], [3.642, 7.018, 18.853], [10.085, 5.17, 16.616], [7.412, 10.488, 18.399], [9.059, 2.885, 22.64], [2.064, 0.444, 22.59], [0.317, 1.736, 22.218], [0.32, 0.483, 20.635], [9.01, 3.477, 17.023], [9.072, 9.574, 21.121], [9.07, 0.446, 22.592], [0.316, 3.209, 20.832], [3.818, 6.984, 22.216], [0.192, 2.424, 17.775], [5.296, 3.532, 13.912], [5.567, 8.134, 22.644], [7.148, 6.139, 18.585], [5.563, 0.444, 22.577], [4.492, 7.956, 15.571], [7.325, 0.477, 20.634], [2.068, 4.322, 21.113], [8.937, 4.456, 18.916], [1.793, 4.433, 18.987], [7.023, 3.982, 16.312], [5.98, 2.137, 16.144], [5.601, 9.981, 19.094], [9.063, 4.32, 21.115], [7.304, 5.731, 20.634], [0.04, 5.994, 18.508], [3.846, 10.432, 18.292], [4.406, 3.233, 17.31], [5.56, 4.324, 21.117], [2.07, 2.887, 22.641], [8.9, 7.078, 18.554], [2.068, 8.137, 22.642], [8.665, 7.6, 15.191], [2.068, 9.678, 19.05], [7.396, 9.018, 17.119], [7.322, 8.455, 20.832], [2.868, 8.767, 14.812], [5.563, 5.692, 22.595], [4.03, 5.508, 17.643], [3.806, 0.475, 20.629], [9.248, 10.108, 18.976], [5.568, 9.566, 21.113], [5.56, 2.885, 22.641], [1.699, 7.051, 18.508], [3.819, 8.451, 20.824], [5.681, 7.246, 19.067], [3.812, 1.735, 22.21], [2.127, 3.275, 17.514], [3.815, 3.199, 20.816], [3.943, 8.499, 17.406], [7.317, 6.984, 22.218], [0.32, 8.455, 20.822], [0.322, 5.732, 20.629], [7.31, 3.205, 20.822], [0.577, 0.498, 18.484], [0.32, 6.988, 22.212], [2.069, 9.573, 21.115], [3.822, 5.728, 20.632], [6.55, 5.101, 14.597], [4.886, 0.609, 16.718], [5.782, 4.457, 18.88], [7.313, 1.738, 22.212], [9.073, 8.135, 22.644], [7.474, 1.756, 17.505], [9.167, 10.314, 15.304], [8.466, 4.966, 14.249], [4.777, 4.394, 17.939], [9.344, 0.865, 10.652], [1.66, 8.249, 15.048], [10.387, 9.8, 15.616], [2.507, 1.442, 18.133], [8.85, 2.126, 10.582], [9.651, 3.117, 11.1], [0.561, 10.151, 16.72], [1.492, 6.915, 15.511]]}, "structure_after_r2SCAN": {"cell_angstrom": [10.5, 10.5, 28.0], "elements": "Si Si O O O Si O Si Si O O Si O O Si O O O O O O Si O O Si Si Si Si O O O Si O O O O Si O Si O O O O O Si O O O Si O O Si O Si O O Si O O O Si O Si O O O O O Si O Si O O O O Hf O Hf O Hf O O Hf O Hf Hf O O Hf O O O Hf O Hf O Hf O O O Hf O Hf O Hf Hf O Hf O O O O O O O O O O O O Hf O O O O Hf Hf O O Hf O O O Hf Hf Hf O Hf O O Hf O O O O B O B B O B O O O", "tags": "0110110001000111101101101011110110011101111111001001001110100000110001002121111122221222211212122111112211122121112121212212121212222122211122111111111111", "positions_angstrom": [[5.265, 9.789, 6.412], [7.525, 5.796, 9.463], [2.692, 6.911, 11.897], [4.364, 3.748, 6.817], [8.65, 5.38, 10.579], [2.147, 5.402, 12.102], [2.082, 4.79, 7.467], [4.171, 7.804, 8.425], [0.012, 1.104, 7.139], [3.037, 9.583, 12.088], [4.382, 6.175, 8.144], [0.307, 8.926, 6.147], [2.952, 1.602, 7.622], [2.171, 4.038, 15.718], [9.302, 8.101, 11.64], [7.016, 1.246, 14.674], [9.346, 2.203, 15.438], [5.263, 8.869, 7.789], [9.23, 1.152, 13.096], [10.196, 9.364, 12.096], [6.665, 4.502, 8.937], [3.63, 8.189, 11.52], [1.788, 2.931, 9.355], [0.81, 10.486, 6.25], [10.159, 0.46, 11.989], [8.231, 9.89, 6.384], [7.221, 7.939, 15.794], [6.472, 7.274, 11.876], [3.356, 4.333, 12.105], [1.199, 0.99, 12.114], [0.596, 0.721, 8.637], [8.62, 1.065, 14.577], [1.499, 5.305, 13.613], [3.448, 6.298, 5.776], [4.139, 8.991, 5.486], [7.729, 8.28, 12.029], [2.733, 0.632, 11.728], [7.66, 2.309, 9.973], [2.056, 1.378, 8.955], [6.084, 8.575, 14.82], [9.399, 8.068, 10.0], [3.906, 5.982, 14.84], [6.496, 6.738, 10.318], [6.446, 6.094, 12.972], [10.029, 4.534, 10.503], [3.757, 1.728, 12.39], [1.498, 8.148, 5.356], [10.365, 4.466, 8.943], [2.397, 5.426, 15.005], [6.758, 9.815, 5.725], [2.825, 8.132, 7.567], [6.3, 3.142, 9.765], [8.307, 6.558, 8.236], [2.994, 7.885, 5.959], [3.835, 8.173, 9.93], [2.879, 0.654, 10.11], [4.503, 3.198, 12.414], [8.932, 0.849, 6.776], [0.371, 8.6, 14.786], [9.318, 9.075, 5.458], [3.603, 5.219, 7.037], [0.397, 2.699, 7.028], [4.455, 2.186, 7.423], [5.073, 0.924, 6.586], [5.588, 3.343, 11.21], [0.892, 5.087, 11.167], [5.297, 2.321, 8.822], [10.45, 8.149, 7.565], [1.056, 3.74, 8.137], [5.093, 8.07, 12.16], [9.045, 8.014, 8.395], [8.076, 9.159, 7.817], [1.961, 5.495, 22.544], [6.389, 6.499, 16.204], [8.957, 5.495, 22.54], [9.847, 6.133, 14.411], [9.849, 6.884, 12.582], [3.554, 6.812, 18.828], [10.057, 4.949, 16.609], [7.298, 10.312, 18.386], [8.95, 2.685, 22.6], [1.956, 0.244, 22.55], [0.208, 1.536, 22.178], [0.212, 0.283, 20.594], [8.924, 3.295, 17.008], [8.963, 9.374, 21.08], [8.962, 0.246, 22.551], [0.207, 3.009, 20.791], [3.709, 6.784, 22.176], [0.069, 2.234, 17.795], [5.271, 3.472, 13.858], [5.458, 7.934, 22.603], [7.043, 5.938, 18.536], [5.454, 0.244, 22.536], [4.433, 7.818, 15.539], [7.216, 0.277, 20.594], [1.96, 4.122, 21.072], [8.832, 4.266, 18.888], [1.73, 4.215, 18.941], [6.954, 3.824, 16.296], [5.891, 1.961, 16.133], [5.483, 9.792, 19.053], [8.954, 4.12, 21.074], [7.195, 5.531, 20.594], [-0.055, 5.814, 18.487], [3.742, 10.239, 18.228], [4.306, 3.032, 17.268], [5.452, 4.124, 21.076], [1.961, 2.686, 22.6], [8.796, 6.88, 18.516], [1.959, 7.937, 22.602], [8.585, 7.373, 15.197], [1.959, 9.498, 18.997], [7.322, 8.859, 17.085], [7.213, 8.255, 20.791], [2.771, 8.601, 14.814], [5.454, 5.492, 22.554], [3.941, 5.318, 17.608], [3.697, 0.275, 20.588], [9.131, 9.919, 18.95], [5.46, 9.366, 21.073], [5.451, 2.685, 22.6], [1.601, 6.867, 18.516], [3.71, 8.251, 20.783], [5.592, 7.052, 19.041], [3.704, 1.535, 22.17], [1.981, 3.072, 17.445], [3.706, 2.999, 20.775], [3.85, 8.302, 17.379], [7.208, 6.784, 22.178], [0.212, 8.255, 20.781], [0.213, 5.532, 20.589], [7.201, 3.005, 20.781], [0.463, 0.293, 18.438], [0.212, 6.788, 22.172], [1.96, 9.372, 21.074], [3.713, 5.528, 20.592], [6.568, 4.956, 14.563], [4.79, 0.414, 16.651], [5.673, 4.248, 18.843], [7.204, 1.538, 22.172], [8.964, 7.934, 22.603], [7.362, 1.572, 17.488], [9.035, 10.07, 15.107], [8.487, 4.777, 14.218], [4.669, 4.191, 17.901], [9.342, 0.82, 10.628], [1.584, 8.046, 15.067], [10.236, 9.588, 15.532], [2.388, 1.237, 18.019], [8.861, 2.088, 10.555], [9.668, 3.075, 11.078], [0.343, 10.011, 16.65], [1.449, 6.713, 15.545]]}, "run_times": ["melt and quench of 2 cells with the learned potential PET-MAD, 64 runs (154 atoms): 2,157 to 5,452 s each on 4 vCPUs (AMD EPYC, Intel Xeon).", "r²SCAN relaxation, 128 runs (154 atoms): 102 to 802 s each on 16 vCPUs (AMD EPYC, Intel Xeon).", "HSE06 single point, 4 runs (154 atoms): 323 to 417 s each on 16 vCPUs (AMD EPYC)."]}